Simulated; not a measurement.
{"formula": "Sr2Zn4In3Al", "space_group": "P-4m2", "property": "optical response and colour of a metal", "method": {"name": "r²SCAN", "program": "dft", "known_error": "In our tests on 21 metals, its reflectance near 633 nm missed the measured one by 4 percentage points in the median, but by 19 to 28 in copper, TiN and AuAl₂, and in an earlier test by 38 in VN."}, "notes": ["The spectrum is that of independent particles, without local fields or spin–orbit coupling. The free electrons' damping isn't calculated, but taken as 0.1 eV. The transitions between bands are smeared by 0.1 eV, and their lifetimes, which would smooth peaks and dips, are left out.", "A reflectance is a flat surface's at normal incidence, and the colour is that of its mirror reflection in daylight. They and ε are means over polarisations. The film is free-standing and has that mean ε, and the sunlight is AM1.5G. The sphere is far smaller than the wavelength, and a value for a range is a mean over photon energy. The dip is the lowest clear local minimum from 390 to 750 nm, and its place is only rough.", "The lowest plasmon is taken as the first energy at which ε₁ rises through zero with an ε₂ under 2, or under 5 if that zero is sharp. The strongest peak of energy loss can lie far higher. Over 8 eV ε₁ often grazes zero, so the plasmon can be many eV wide, and another zero could have counted. Its energy hasn't been tested against measurement."], "structure": {"cell": {"a": 4.492, "c": 11.408}, "sites": [["Sr", "2g", 0, 0.5, 0.2502], ["Zn", "1a", 0, 0, 0], ["Zn", "1b", 0.5, 0.5, 0], ["Zn", "2g", 0, 0.5, 0.6331], ["In", "1c", 0.5, 0.5, 0.5], ["In", "2g", 0, 0.5, 0.8665], ["Al", "1d", 0, 0, 0.5]], "relaxed_in": "r²SCAN", "starting_structure": "a calculated one from the Alexandria database"}, "values": {"unscreened_plasma_energy_of_free_electrons_eV": 5.74, "least_unscreened_plasma_energy_over_polarisations_eV": 5.54, "polarisation_of_plasmon_and_onset": "none, as they are those of the mean ε", "lowest_plasmon_eV": 11.39, "interband_onset_eV": null, "reflectance_percent": {"450 nm": 54, "550 nm": 59, "633 nm": 55, "650 nm": 54}, "permittivity_at_633_nm": {"ε1": -3.5, "ε2": 23}, "dip_in_reflectance": {"wavelength_nm": 480, "reflectance_percent": 52}, "interband_ε2": {"0.5 eV": 33, "0.75 eV": 26, "1 eV": 18, "1.25 eV": 15, "1.5 eV": 16, "2 eV": 22, "3 eV": 15, "5 eV": 4.0}, "plasmonic_quality_−ε1/ε2_at_633_nm": 0.15, "colour_CIELAB": {"L*": 81, "a*": -1, "b*": 4, "C*": 4}, "sunlight_absorbed_by_an_opaque_piece_percent": 37, "daylight_through_a_10_nm_film_percent": 24, "width_of_hyperbolic_range_eV": 0.0, "absorption_of_a_small_sphere_in_water_um2_per_um3": {"400 to 700 nm": 15, "700 to 1350 nm": 7.0}, "mean_interband_ε2_from_800_to_2500_nm": 21}, "ground_state": {"method": "r²SCAN", "program": "dft", "energy_above_hull_meV_per_atom": 60, "magnetic_order": "none"}, "notes_on_the_results": {"notes": ["The free electrons' plasma energy is 5.74 eV (5.8 across c and 5.5 along c). The mean ε₁ first rises through zero at 1.56 eV, but with an ε₂ of 19 that is too damped to count as a plasmon. The lowest zero that is sharp, or has little loss, is the plasmon at 11.39 eV.", "Up to 8 eV, the mean ε₂ of the transitions between bands has a local peak of 22 at 1.9 eV. It is already over 1 at 0.3 eV, the lowest energy that is looked at, so no onset is given. A clear window, in which it stays under 1 just above the plasmon, is looked for only where the plasmon lies under 5 eV.", "At 633 nm, by axis, ε is −7.2 + 29i across c and 3.9 + 11i along c. Depending on the polarisation, it reflects 64% across c and 38% along c, a contrast of 26 points.", "Between 0.5 and 5 eV, a small sphere of it in water absorbs with its most prominent peak at 1.73 eV, where its cross-section for each volume is 12 μm² per μm³ and ε is −2.5 + 8.1i for the polarisation that absorbs most. By 5 eV that cross-section has risen further, to 123. The sphere's plasmon needs ε₁ near −3.5 and a small ε₂.", "From 1.82 eV to 2.70 eV, ε₁ is negative for one polarisation and positive for another, and that is the widest of several such stretches. But to count as hyperbolic it has to be larger in size than ε₂ in both, and no such range is 0.05 eV wide. Within that stretch it comes nearest at 2.03 eV, where ε is −10 + 26i across c and 4.9 + 13i along c."]}, "run_times": {"this_property": ["r²SCAN single point with independent-particle optics (10 atoms, 256 k-points, 128-point k-mesh for the optics, 132 bands, k·p interpolation between the k-points): 1.8 min on 4 vCPUs (AMD EPYC)."]}}